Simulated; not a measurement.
{"formula": "Na2Cd(SO4)2·4H2O", "space_group": "P2_1/c", "property": "refractive index and optical absorption", "method": {"name": "r²SCAN by independent particles, moved to HSE06's gap, without excitons, local fields, phonons or spin–orbit coupling", "program": "dft", "known_error": "In our tests on 54 crystals with direct gaps over 1.2 eV, it missed the refractive index measured below the gap by 3% on average, while Abbe numbers were about a quarter too high, and absorption near the edge was often only half the measured."}, "notes": ["The onsets share the error of HSE06's gap. In our tests on 19 crystals other than halides to which it gave over 6 eV, HSE06 missed the measured gap, mostly an edge of absorption, by 0.65 eV on average, and was usually too narrow.", "The remaining notes are on the crystal's structure and ground state.", "The gap in r²SCAN is typically 20 to 30% too narrow, by our tests."], "values": {"refractive_index_at_long_wavelengths": 1.53, "electronic_permittivity": 2.34, "refractive_index_at_589_nm": 1.54, "refractive_index_at_589_nm_by_polarisation": {"at 37° from a": 1.53, "along b": 1.54, "at 46° from c": 1.54}, "birefringence_at_long_wavelengths": 0.01, "birefringence_at_589_nm": 0.011, "abbe_number": 79, "onset_of_direct_absorption_at_1_per_μm_eV": 7.08, "onset_above_band_gap_eV": 0.76, "onset_of_direct_absorption_at_10_per_μm_eV": 8.47, "direct_absorption_at_589_nm_per_μm": 0, "efficiency_of_an_ideal_solar_cell_0.5_μm_thick_by_direct_absorption_percent": 0.0}, "structure": {"cell": {"a": 5.519, "b": 8.395, "c": 11.275, "beta": 98.44}, "sites": [["Na", "4e", 0.1207, 0.0754, 0.3667], ["Cd", "2a", 0, 0, 0], ["H", "4e", 0.22, 0.6488, 0.332], ["H", "4e", 0.2412, 0.0367, 0.806], ["H", "4e", 0.2515, 0.7133, 0.0148], ["H", "4e", 0.3421, 0.7105, 0.6381], ["S", "4e", 0.3834, 0.2091, 0.6374], ["O", "4e", 0.127, 0.549, 0.3204], ["O", "4e", 0.193, 0.7301, 0.5811], ["O", "4e", 0.2109, 0.092, 0.5766], ["O", "4e", 0.3442, 0.1319, 0.0808], ["O", "4e", 0.3558, 0.2193, 0.7672], ["O", "4e", 0.3578, 0.6623, 0.8699]], "relaxed_in": "r²SCAN", "starting_structure": "a measured one from the Crystallography Open Database"}, "ground_state": {"method": "r²SCAN", "program": "dft", "energy_above_hull_meV_per_atom": 1, "magnetic_order": "none"}, "notes_on_the_results": {"notes": ["Every transition is moved up by 1.22 eV, which makes the least direct gap 6.40 eV, as in HSE06. The band gap in HSE06 is 6.32 eV, and without phonons nothing is absorbed between the two.", "The transition across r²SCAN's least direct gap, at Γ, is forbidden or nearly so: its Kane energy 2|p|²/m is under 0.01 eV. The first transition at that point whose mean Kane energy is 1 eV or more lies 1.57 eV higher.", "Direct absorption that is under 1 per μm, but can still matter in a thick piece, begins at the least direct gap of 6.40 eV.", "Some polarisation reaches 1 per μm at 7.01 eV, and at 7.16 eV all of them do, a spread of 0.15 eV. The first polarisation lies at 44° from a and the last at 31° from c, 86° apart.", "Up to 13 eV, the mean ε₂, smoothed by 0.1 eV, has peaks of 1.0 at 9.3 eV, 2.9 at 10.8 eV and 2.6 at 11.6 eV."]}, "run_times": {"this_property": ["HSE06 single point with band energies (50 atoms, 18 k-points, bands at 7 k-points): 57 s on 16 vCPUs (Intel Xeon).", "r²SCAN single point with independent-particle optics (50 atoms, 32 k-points, 254 bands, k·p interpolation between the k-points): 50 s on 16 vCPUs (AMD EPYC).", "r²SCAN single point with independent-particle optics (50 atoms, 32 k-points, 1 k-point for the optics, 83 empty bands): 25 s on 16 vCPUs (AMD EPYC).", "Together these used 35 vCPU-minutes."]}}